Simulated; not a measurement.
{"formula": "Ba2Pd2Au15", "space_group": "R-3m", "property": "plasma frequency and Fermi velocity", "method": {"name": "r²SCAN", "program": "The DFT code and BoltzTraP2 26.3.1", "known_error": "In our tests on 28 metals, its plasma frequencies missed the measured ones by 13% in the median and were mostly too high, most of all in the magnets Fe and FeSn, at 1.7 and 2.6 times the measured."}, "notes": ["BoltzTraP2 interpolated the bands from 1248 irreducible k-points. The sums over the Fermi surface are at 300 K, without spin–orbit coupling. The plasma frequency is Drude's, unscreened. All electrons are taken to have one mean free path λ, which isn't calculated. Correlations that make electrons heavier are left out."], "values": {"plasma_frequency_eV": 4.48, "rms_fermi_velocity_1e5_m_per_s": 7.43, "resistivity_times_mean_free_path_1e-16_ohm_m2": 19.4, "lowest_plasma_frequency_eV": 4.13, "highest_plasma_frequency_eV": 5.1, "resistivity_times_mean_free_path_along_best_axis_1e-16_ohm_m2": 15.3, "resistivity_times_mean_free_path_along_worst_axis_1e-16_ohm_m2": 22.4}, "structure": {"cell": {"a": 9.706, "c": 14.032}, "sites": [["Ba", "6c", 0, 0, 0.3348], ["Pd", "6c", 0, 0, 0.0971], ["Au", "9d", 0.5, 0, 0.5], ["Au", "18f", 0.2955, 0, 0], ["Au", "18h", 0.1662, 0.8338, 0.486]], "relaxed_in": "r²SCAN", "starting_structure": "a calculated one from the Alexandria database"}, "ground_state": {"method": "r²SCAN", "program": "dft", "energy_above_hull_meV_per_atom": 19, "magnetic_order": "none"}, "notes_on_the_results": {"notes": ["The plasma frequency is 4.13 eV in the ab plane and 5.10 along c, with a root mean square of 4.48. On their own k-mesh, these sums have 0.28 states per eV and atom at the Fermi level.", "The resistivity times λ is 22.4 × 10⁻¹⁶ Ω m² in the ab plane and 15.3 along c, with a harmonic mean of 19.4."]}, "run_times": {"this_property": ["r²SCAN single point with band energies, 10 runs (19 atoms, 112 k-points): from 20 s (bands at 31 k-points) to 3.0 min (bands at 624 k-points) on 16 vCPUs (Intel Xeon), summing to 19 min.", "BoltzTraP2, band interpolation and Boltzmann transport, 5 runs (19 atoms): from 3 s (5 bands, 31 irreducible k-points) to 16 s (6 bands, 1,248 irreducible k-points) on 4 vCPUs (Intel Xeon), summing to 39 s.", "Together these used 5.0 vCPU-hours."]}}